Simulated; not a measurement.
{"formula": "Cd2Ru(CN)6", "space_group": "P-31m", "property": "orbital make-up of the electronic states", "method": {"name": "r²SCAN, with Löwdin's projections of the states", "program": "our DFT code", "known_error": "In our tests on 61 crystals, our DFT code and VASP agreed within 0.05 eV on a centre and 1 point on a share nine times in ten, but another choice of orbitals often changes a share by 10 to 60% of itself, and typically moves a centre by 0.1 eV, or by 0.3 for an early metal's d and 0.7 for a metal's p."}, "notes": ["Our DFT code projects the states on free atoms' orbitals, made orthogonal by Löwdin's method, and our own script averages over energy, so counts and shares are approximate.", "A shell's centre is the mean energy of the middle 80% of its filled states, over all its element's atoms, and its marks are the means around their 10% and 90% points. Its count includes its share of the bonds, so a formally empty shell has one too.", "What a shell has below the lowest energy that is counted, as in the 2s bands of N, O and F, is left out, so its count can be short.", "In our tests against measurement (in arXiv:1505.05245 and arXiv:2007.11150), r²SCAN put the d states of Zn and Cd 1.6 to 3.2 eV too high.", "Energies are from the valence-band top, and states are counted down to −12 eV, or −17 for Cd 4d. A shell may have gaps between its marks, so its centre is a mean and needn't be a level. Weight in a distant band can pull a mark far out, and the centre too.", "The shares of the highest filled and the lowest empty state are means over any states that are degenerate with them. Those within 0.3 eV can differ, since a flatter band nearby can outweigh that state.", "The remaining notes are on the crystal's structure and ground state.", "The gap in r²SCAN is typically 20 to 30% too narrow, by our tests."], "caution": "Some of these results are doubtful; see the notes after them.", "structure": {"cell": {"a": 6.355, "c": 6.623}, "sites": [["Cd", "2c", "1/3", "2/3", 0], ["Ru", "1b", 0, 0, 0.5], ["C", "6k", 0.2494, 0, 0.3155], ["N", "6k", 0.3846, 0, 0.1949]], "relaxed_in": "r²SCAN", "starting_structure": "a calculated one from the Open Quantum Materials Database"}, "values": {"filled_shells": {"Cd 4d": {"electrons_per_atom": 9.9, "centre_eV": -7.11, "lower_mark_eV": -7.9, "upper_mark_eV": -5.3}, "Ru 4d": {"electrons_per_atom": 7.0, "centre_eV": -2.18, "lower_mark_eV": -6.5, "upper_mark_eV": -0.2}, "C 2p": {"electrons_per_atom": 2.4, "centre_eV": -3.6, "lower_mark_eV": -6.3, "upper_mark_eV": -2.1}, "N 2p": {"electrons_per_atom": 3.9, "centre_eV": -3.52, "lower_mark_eV": -7.0, "upper_mark_eV": -1.3}}, "shares_within_0.3_eV_of_the_valence_band_top_percent": {"Ru 4d": 63, "N 2p": 34, "Cd 4d": 1, "C 2p": 1, "the rest": 1}, "shares_within_0.3_eV_of_the_conduction_band_bottom_percent": {"C 2p": 52, "N 2p": 3, "Ru 4d": 2, "the rest": 44}, "shares_of_the_highest_filled_state_percent": {"Ru 4d": 65, "N 2p": 32, "Cd 4d": 2, "the rest": 1}, "shares_of_the_lowest_empty_state_percent": {"C 2p": 54, "N 2p": 2, "the rest": 44}}, "ground_state": {"method": "r²SCAN", "program": "our DFT code", "energy_above_hull_meV_per_atom": 133, "magnetic_order": "none"}, "notes_on_the_results": {"notes": ["The rest of the states lies in shells that aren't named, such as most elements' outer s, or in no orbital, as between the atoms. At the conduction-band bottom it is so large that the named shells are a poor description. Most metals' empty p shells aren't projected on, so their neighbours' counts and shares take in part of that weight."]}, "run_times": {"this_property": ["Our DFT code, r²SCAN single point with density of states (15 atoms, 100 k-points, 900-point k-mesh for the density of states): 14 s on 16 vCPUs (AMD EPYC)."]}}